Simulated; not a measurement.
{"series": "Capture at the levels of Au_Hf in Hf₀.₅Zr₀.₅O₂ in hafnia's polar orthorhombic form, with Hf and Zr in alternate (001) planes", "what_changes": "the charge", "about": "These values are gathered from the members' own records, and the series may have further members that aren't given here. A pair of members is compared in the methods that have both. The methods disagree on it if two put it in opposite orders, each by more than any stated margin, and it's otherwise too close to tell if one is within that margin. Signs are counted likewise. A percentage is null where the mean size is within the margin. Agreement between methods doesn't show that they're right.", "quantities": [{"quantity": "the level above the valence band, in eV", "methods_and_checks": ["DFT, in supercells of 120 to 224 sites, with the screened hybrid HSE06, r²SCAN with 1/ε∞ of exact exchange (DD-r²SCAN), the middle-range hybrid HISS and plain r²SCAN. Each has its own band edges and its own curves, along the line between the two charges' minima. A small v is a vacancy. HSE06's levels passed their lab check, missing 55 measured ones, mostly in Si, Ge and GaN, by 0.13 eV on average (10% of the gap), while HISS's and r²SCAN's failed it. HSE06's differences within a host missed by 0.14 eV, nearly their own mean size, its only three in oxides were about 0.4 eV too shallow, and no gate oxide or silicon nitride was checked."], "members": [{"member": "(+1/0)", "HSE06": 1.34, "DD-r²SCAN": 1.58, "HISS": 1.77, "r²SCAN": 0.68}, {"member": "(0/-1)", "HSE06": 1.49, "DD-r²SCAN": 1.84, "HISS": 1.93, "r²SCAN": 0.89}, {"member": "(-1/-2)", "HSE06": 2.97, "DD-r²SCAN": 3.24, "HISS": 3.5, "r²SCAN": 2.31}, {"member": "(-2/-3)", "note": "Its own record has further notes. In Au_Hf(-3), Au has left its site.", "HSE06": 3.3, "DD-r²SCAN": 3.74, "HISS": 4.05, "r²SCAN": 2.63}, {"member": "(-3/-4)", "note": "-4 is never the stable charge. Its own record has further notes. In Au_Hf(-3), Au has left its site. In Au_Hf(-4), Au has left its site.", "HSE06": 5.26, "DD-r²SCAN": 5.62, "HISS": 6.05, "r²SCAN": 4.33}, {"member": "(-4/-5)", "note": "-4 is never the stable charge. Its own record has further notes. In Au_Hf(-5), Au has left its site.", "HSE06": 3.67, "DD-r²SCAN": 4.03, "HISS": 4.4, "r²SCAN": 2.8}], "agreement": {"margin": 0.03, "all methods": {"on_each_member's_sign": {"agree": 6, "disagree": 0}, "on_each_pair's_order": {"agree": 15, "disagree": 0}}, "DD-r²SCAN against HSE06": {"on_each_member's_sign": {"agree": 6, "disagree": 0}, "on_each_pair's_order": {"agree": 15, "disagree": 0}, "mean_difference": 0.337, "mean_absolute_difference_as_percent_of_the_mean_size": 11.2, "mean_absolute_difference_in_changes_between_members_as_percent_of_their_mean_size": 4.8}, "HISS against HSE06": {"on_each_member's_sign": {"agree": 6, "disagree": 0}, "on_each_pair's_order": {"agree": 15, "disagree": 0}, "mean_difference": 0.612, "mean_absolute_difference_as_percent_of_the_mean_size": 20.4, "mean_absolute_difference_in_changes_between_members_as_percent_of_their_mean_size": 11.1}, "r²SCAN against HSE06": {"on_each_member's_sign": {"agree": 6, "disagree": 0}, "on_each_pair's_order": {"agree": 15, "disagree": 0}, "mean_difference": -0.732, "mean_absolute_difference_as_percent_of_the_mean_size": 24.3, "mean_absolute_difference_in_changes_between_members_as_percent_of_their_mean_size": 8.7}}}, {"quantity": "the mean of the two charges' relaxation energies, in eV", "methods_and_checks": ["DFT, in supercells of 120 to 224 sites, with the screened hybrid HSE06, r²SCAN with 1/ε∞ of exact exchange (DD-r²SCAN), the middle-range hybrid HISS and plain r²SCAN. Each has its own band edges and its own curves, along the line between the two charges' minima. A small v is a vacancy. These missed their lab check: 20 in HSE06, mostly in GaN, were too large by 0.17 eV on average (53% of their mean), as an offset and not a factor, though changes within a host were good to 28%."], "members": [{"member": "(+1/0)", "HSE06": 1.53, "DD-r²SCAN": 1.58, "HISS": 1.78, "r²SCAN": 1.2}, {"member": "(0/-1)", "HSE06": 1.13, "DD-r²SCAN": 1.17, "HISS": 1.25, "r²SCAN": 0.99}, {"member": "(-1/-2)", "HSE06": 1.3, "DD-r²SCAN": 1.33, "HISS": 1.47, "r²SCAN": 1.12}, {"member": "(-2/-3)", "note": "Its own record has further notes. In Au_Hf(-3), Au has left its site.", "HSE06": 1.56, "DD-r²SCAN": 1.62, "r²SCAN": 1.44}, {"member": "(-3/-4)", "note": "-4 is never the stable charge. Its own record has further notes. In Au_Hf(-3), Au has left its site. In Au_Hf(-4), Au has left its site. HSE06's, DD-r²SCAN's, HISS's and r²SCAN's rest on an extended curve.", "DD-r²SCAN": 1.62}, {"member": "(-4/-5)", "note": "-4 is never the stable charge. Its own record has further notes. In Au_Hf(-5), Au has left its site.", "HSE06": 1.07, "DD-r²SCAN": 1.12, "HISS": 1.16, "r²SCAN": 1.03}]}, {"quantity": "the classical barrier to capturing an electron, in eV, where the level is in the gap and the curves give one under 2.5", "methods_and_checks": ["DFT, in supercells of 120 to 224 sites, with the screened hybrid HSE06, r²SCAN with 1/ε∞ of exact exchange (DD-r²SCAN), the middle-range hybrid HISS and plain r²SCAN. Each has its own band edges and its own curves, along the line between the two charges' minima. A small v is a vacancy. These missed their lab check: half of 16 in HSE06 were 0.12 to 2.3 eV where the measured activation energy is under 0.09, so a high one doesn't show that the real capture is slow."], "members": [{"member": "(+1/0)", "note": "HSE06's, DD-r²SCAN's, HISS's and r²SCAN's rest on an extended curve."}, {"member": "(0/-1)", "note": "HSE06's and r²SCAN's rest on an extended curve."}, {"member": "(-1/-2)", "note": "HSE06's rests on an extended curve."}, {"member": "(-2/-3)", "note": "Its own record has further notes. In Au_Hf(-3), Au has left its site."}, {"member": "(-3/-4)", "note": "-4 is never the stable charge. Its own record has further notes. In Au_Hf(-3), Au has left its site. In Au_Hf(-4), Au has left its site. DD-r²SCAN's, HISS's and r²SCAN's rest on an extended curve."}, {"member": "(-4/-5)", "note": "-4 is never the stable charge. Its own record has further notes. In Au_Hf(-5), Au has left its site.", "r²SCAN": 0.08}]}, {"quantity": "the classical barrier to capturing a hole, in eV, where the level is in the gap and the curves give one under 2.5", "methods_and_checks": ["DFT, in supercells of 120 to 224 sites, with the screened hybrid HSE06, r²SCAN with 1/ε∞ of exact exchange (DD-r²SCAN), the middle-range hybrid HISS and plain r²SCAN. Each has its own band edges and its own curves, along the line between the two charges' minima. A small v is a vacancy. These missed their lab check: half of 16 in HSE06 were 0.12 to 2.3 eV where the measured activation energy is under 0.09, so a high one doesn't show that the real capture is slow."], "members": [{"member": "(+1/0)", "HSE06": 0.0, "DD-r²SCAN": 0.01, "HISS": 0.0, "r²SCAN": 0.04}, {"member": "(0/-1)", "HSE06": 0.05, "r²SCAN": 0.0}, {"member": "(-1/-2)"}, {"member": "(-2/-3)", "note": "Its own record has further notes. In Au_Hf(-3), Au has left its site."}, {"member": "(-3/-4)", "note": "-4 is never the stable charge. Its own record has further notes. In Au_Hf(-3), Au has left its site. In Au_Hf(-4), Au has left its site. HSE06's is over 2.5."}, {"member": "(-4/-5)", "note": "-4 is never the stable charge. Its own record has further notes. In Au_Hf(-5), Au has left its site."}]}]}